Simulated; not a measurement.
{"formula": "Ag2W2O7", "space_group": "P-1", "property": "point defect", "of": {"defect": "S on O's site", "site": ["O", "2i", 0.1654, 0.5052, 0.6983]}, "method": {"name": "r²SCAN supercell at one k-point, searched from several starting structures in PBEsol, corrected for its size, and set against HSE06's band edges", "program": "VASP 6.6.1, with our DFT code for the band edges and the permittivity, and pydefect 0.10.1 for the correction", "known_error": "This sort of defect wasn't checked systematically, but donors' levels deeper than 0.1 eV were 0.4 eV from measured ones on average, and anion vacancies' 0.6 eV, and localised holes were up to 0.8 eV too deep; formation energies were 0.5 eV off for Schottky and Frenkel pairs, nearly all in halides, and a like calculation of neutral oxygen vacancies was 0.8 eV off."}, "notes": ["The remaining notes are on the crystal's structure and ground state.", "r²SCAN puts Cu's and Ag's filled d levels too high, so such a compound's gap is typically 0.8 to 1.5 eV too narrow, and can close."], "caution": "Some of these results are doubtful; see the notes after them.", "structure": {"cell": {"a": 6.014, "b": 7.084, "c": 7.605, "alpha": 72.55, "beta": 85.53, "gamma": 76.52}, "sites": [["Ag", "2i", 0.2212, 0.2132, 0.2452], ["Ag", "2i", 0.2237, 0.835, 0.539], ["W", "2i", 0.2321, 0.2465, 0.7239], ["W", "2i", 0.2254, 0.7906, 0.046], ["O", "2i", 0.0733, 0.7865, 0.2954], ["O", "2i", 0.1075, 0.1426, 1.0018], ["O", "2i", 0.1654, 0.5052, 0.6983], ["O", "2i", 0.2771, 0.5361, 0.0686], ["O", "2i", 0.2987, 0.9016, 0.8046], ["O", "2i", 0.3424, 0.2271, 0.5051], ["O", "2i", 0.482, 0.816, 0.1536]], "relaxed_in": "r²SCAN", "starting_structure": "a measured one from the Crystallography Open Database"}, "values": {"host_band_gap_eV": 2.86, "stable_charges": [2, 1, 0], "transition_levels": [{"charges": "+2/+1", "above_valence_band_eV": 0.37, "below_conduction_band_eV": 2.48}, {"charges": "+1/0", "above_valence_band_eV": 0.45, "below_conduction_band_eV": 2.41, "kind": "hole localised at the defect"}], "formation_energy_with_fermi_level_at_valence_band_top_eV": {"+2": 5.5, "+1": 5.87, "0": 6.32}, "formation_energy_with_fermi_level_in_mid_gap_eV": 6.32, "growth_for_these_energies": {"chemical_potentials_from_elements_at_0_K_eV": {"S": -4.41, "O": -0.7}, "in_equilibrium_with": ["elemental Ag", "solid WO₃ from the Materials Project", "solid Ag₃SO₄ from our own calculations"]}, "unpaired_electrons": {"+2": 0, "+1": 1, "0": 0}}, "ground_state": {"method": "r²SCAN", "program": "our DFT code", "energy_above_hull_meV_per_atom": 0, "magnetic_order": "none"}, "notes_on_the_results": {"notes": ["Charges from +2 to −2 were calculated, in a supercell of 88 atoms whose images lie 10.1 Å apart. There, at one mean-value k-point, away from Γ, VASP relaxed 17 defect structures with PBEsol, and then, with r²SCAN, the best at each charge that the defect held. A relaxation stops, often at its first step in the second functional, once it is predicted to gain under 4 meV more in the first or 8 meV in the second, and that gain is counted. One that runs out of steps may have up to 50 meV left. The size correction (after Kumagai and Oba) uses a static permittivity of 10 to 21 by axis. Of three sites it is on the one that is lowest at a charge of 0, by 0.03 and 0.48 eV in PBEsol. Its other charges were started only there, and on another site its levels may differ. Of the seven sites that O has, only three were calculated.", "Aligned by the mean electrostatic potential, HSE06's valence-band top lies 0.75 eV below r²SCAN's, and its conduction-band bottom 0.37 eV above r²SCAN's, whose gap is 1.74 eV with the supercell's settings. These values leave out spin–orbit coupling, which narrows the ground state's gap by 0.03 eV. Unless it is said below, a deep level stays put while those edges move, so its depth changes by that edge's shift.", "At the level (+1/0) the hole is localised on and around one Ag (one with 3 O and 1 S neighbours). Its energy is taken from the orbital that it empties, in the distorted cell with that orbital filled, since r²SCAN would spread it out, and moves with the valence-band top from r²SCAN to HSE06. In our tests holes that spread this far over their neighbours came out 0.2 to 0.3 eV too deep in a cell of the usual size.", "At a charge of 0, it has 1 W at 2.16 Å and 2 Ag at 2.46 to 2.57 Å, where O had 1 W at 1.74 Å and 1 Ag at 2.38 Å, and lies 0.3 Å off the site. At a charge of +2, it has 1 O at 1.79 Å, where O had 1 W at 1.74 Å (of which 1 W is now 2.31 Å away), and lies 0.8 Å off the site. At a charge of +1 the defect has the localised hole. 36% of its orbital is on one Ag, with 21% on one S, 7% on one W and 6% on another Ag, up to 4.3 Å away. The first Ag's 3 bonds to O, of 2.23 to 2.38 Å, shorten by between 0.01 and 0.07 Å, and its bond to S, of 2.57 Å, shortens by 0.08 Å.", "By these energies the crystal can't form from O₂ at 1000 K and 1 bar (−1.10 eV for O), so the growth that needs the least of that gas is taken, whether or not it is the best.", "The following capture's numbers are only for information, and aren't settled, since the carrier is loosely trapped, and in GaN such a one's emission came out 0.8 eV too low. At a charge of +1 the defect can capture an electron from the conduction-band bottom, which frees 2.41 eV. The atoms then move, by 2.8 amu^½ Å in mass-weighted distance, and give 0.54 eV to phonons, so the emission peaks at 1.88 eV. Of that relaxation, 0.20 eV is the correction for the cell's size, mostly for the ions' polarisation beyond it. The motion and its forces are only those within the cell. By the forces that set off that motion, the phonons' mean energy is 57 meV, and so the Huang–Rhys factor is 9.5. That makes the band 0.41 eV wide at half its height in the cold, and 0.46 eV at 300 K. The two states' parabolas cross 1.6 eV up, which is the classical barrier to capture without light. Any error in HSE06's gap passes into these energies.", "By this method a hole also traps itself in the perfect crystal, by perhaps 0.21 eV, so no more than the rest of its depth binds it to the defect.", "The charge +1 is stable by only 0.04 eV, which is within this method's error, so it may not be stable at all. An electron that might trap itself beside it wasn't sought. Only the nearest neighbours are listed, so longer bonds may be left out. In such a compound of W, HSE06's gap may be too wide as well as too narrow, and the levels' depths err with it. The edges' error also passes into the formation energies of charged states, and of those with a shallow or localised carrier.", "The remaining notes are on the crystal's structure and ground state.", "The crystal's relaxation moved far from the starting structure."]}, "run_times": {"this_property": ["Our DFT code, r²SCAN single point (22 atoms, 36 k-points): 13 s on 4 vCPUs (Intel Xeon 6975P-C).", "Our DFT code, HSE06 single point with band energies (22 atoms, 36 k-points, bands at 1 k-point): 2.8 min on 16 vCPUs (AMD EPYC).", "Our DFT code, r²SCAN single point with band energies (22 atoms, 72 k-points, bands at 4 k-points): 19 s on 4 vCPUs (AMD EPYC 9R45).", "Our DFT code, r²SCAN DFPT Γ-point phonons, permittivity and Born charges with their ground state (22 atoms, 60 k-points, further k-points of its own for the field's response): 10 s on one H100 GPU.", "pydefect, finite-size charge corrections, 20 runs: 2 to 11 s each on 4 vCPUs, summing to 76 s.", "Its runs, timed or not, include those on the perfect crystal, and any on an element, but not those behind its hull of competing phases."]}}